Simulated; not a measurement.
{"formula": "LaCuTe2", "space_group": "P2_1/c", "property": "lattice thermal conductivity", "of": {"temperature_K": 600}, "method": {"name": "the phonons' Boltzmann equation with three-phonon, four-phonon and isotope scattering, and wave-like tunnelling between branches, on forces from r²SCAN+rVV10", "program": "The DFT code, phono3py 4.13 and FourPhonon 1.3, with our own scripts for the force constants", "known_error": "In our tests near 300 K, some in PBEsol, crystals that were too anharmonic for this method or had imaginary modes came out at 0.3 to 4 times the measured value."}, "notes": ["The crystal is taken as perfectly ordered, and any mixing of its elements on one kind of site, as in a solid solution, would usually lower the conductivity, and greatly if their masses differ widely.", "An element's sites are numbered in the order in which the structure lists them.", "Wavevectors q are in the reciprocal axes of the conventional cell.", "The values leave out spin–orbit coupling.", "The remaining notes are on the crystal's structure and ground state.", "r²SCAN+rVV10 puts Cu's and Ag's filled d levels too high, so such a compound's gap is typically 0.6 to 1.1 eV too narrow, and can close.", "With spin–orbit coupling a gap in r²SCAN+rVV10 is usually too narrow, so it needn't be nearer the real one than the gap without."], "caution": "Some of these results are doubtful; see the notes after them.", "structure": {"cell": {"a": 7.184, "b": 8.088, "c": 7.677, "beta": 95.73}, "sites": [["La", "4e", 0.1916, 0.0487, 0.3021], ["Cu", "4e", 0.443, 0.6519, 0.4516], ["Te", "4e", 0.0934, 0.7192, 0.4971], ["Te", "4e", 0.399, 0.11, 0.724]], "relaxed_in": "r²SCAN+rVV10", "starting_structure": "a calculated one from the Alexandria database"}, "values": {"conductivity_W_per_m_K": null}, "ground_state": {"method": "r²SCAN+rVV10", "program": "dft", "energy_above_hull_meV_per_atom": 45, "magnetic_order": "none"}, "notes_on_the_results": {"notes": ["The conductivity isn't settled, since in displacements as large as thermal motion's at 600 K the cubic forces are 30.0% of the harmonic ones, and we trust force constants of the lattice at rest only up to 30%. The fitted force constants give no imaginary phonon.", "Its phonons' widths are on average 8.9% of their frequencies, where we trust this perturbation theory only up to 8%. Without four-phonon scattering, whose calculated rates are unsure once they are so high, the mean width would be 4.9%. The solution itself came to 0.82 W/(m K), as a mean over directions. That and the figures below may be far off, and count as no values. In our tests, crystals that were too anharmonic mostly came out at 0.4 to 0.9 times their measured conductivities, but CuI at 4 times. The force constants were fitted to the forces in 86 randomly displaced supercells, with Born charges found by perturbation theory with r²SCAN.", "By direction, the solution came to 0.67 W/(m K) along a, 1.06 along b and 0.72 along c, and its principal values are 0.65, 0.74 and 1.06. The lowest lies 26° from the normal to b and c.", "The heat capacity is 1.48 MJ/(m³ K). In displacements as large as classical thermal motion's, the cubic forces are 30% of the harmonic ones. The strongest bonds set that figure, which says little of a loosely held atom. Over all the modes, most of which carry little heat, the phonons' widths are on average 8.9% of their frequencies, and would be 4.9% without four-phonon scattering. Four-phonon collisions make 16% of the scattering of those that carry the heat.", "Half of the heat is carried by phonons below 29 cm⁻¹, and nine tenths below 66, in a spectrum that reaches 177. Half is carried by free paths of over 16 nm, in modes that hold 0.59% of the heat capacity. Half is carried by phonons that are faster than 1.8 km/s, and half by those that live longer than 8.0 ps. These medians follow whichever modes still carry the heat, so more scattering can raise them.", "By frequency, in steps of 20 cm⁻¹ from zero, the shares of the heat are 27, 48, 14, 4, 2 and 3%, with 2% above 120. By branch, counted from the lowest at each wavevector, the first 6 carry 30, 24, 29, 3, 1 and 1%, and the other 42 together 13%.", "These are the 8 modes with the largest shares of the heat on this mesh of 441 wavevectors, each with its number of equivalent wavevectors, its frequency, speed and lifetime, and their joint share: branch 3 at q = (0, 1/7, 0), ×2, 23 cm⁻¹, 3.8 km/s, 23 ps, 4.5%; branch 3 at q = (1/9, 0, 0), ×2, 16 cm⁻¹, 3.0 km/s, 44 ps, 4.5%; branch 3 at q = (1/9, 1/7, 0), ×4, 29 cm⁻¹, 3.4 km/s, 11 ps, 2.8%; branch 3 at q = (1/9, 0, −1/7), ×2, 26 cm⁻¹, 3.2 km/s, 18 ps, 2.3%; branch 1 at q = (0, 1/7, 1/7), ×4, 17 cm⁻¹, 1.9 km/s, 24 ps, 2.1%; branch 1 at q = (1/9, 1/7, 0), ×4, 14 cm⁻¹, 1.8 km/s, 27 ps, 2.0%; branch 1 at q = (0, 0, 1/7), ×2, 12 cm⁻¹, 1.8 km/s, 38 ps, 1.9%; branch 3 at q = (0, 1/7, 1/7), ×4, 32 cm⁻¹, 3.4 km/s, 6.7 ps, 1.9%. The modes nearest Γ also stand for the longer waves that the mesh misses, so their shares, and those of the lowest frequencies, depend on the mesh. The four-phonon rates are sampled at random, so the lifetime and share of a mode that is scattered mostly that way can be far off.", "It would be 17% higher without four-phonon scattering, the same with one isotope of each element, and the same by relaxation times, which treat every collision as resisting the flow. Tunnelling between modes gives 28% of it, or 0.23 W/(m K), which is left out of the shares of the heat above. Our own correction for the longest sound waves, which phono3py's mesh samples poorly, gives 11% of the conductivity. In grains of 100 nm, whose walls scatter every phonon, it is 0.69 W/(m K), or 84% as much. That includes 0.23 W/(m K) of tunnelling, which was calculated again with the walls' scattering added to the modes' widths. Of the heat in those grains, tunnelling aside, half is carried below 32 cm⁻¹ and nine tenths below 76, and the lowest three branches carry 78%. With tunnelling, the conductivity within such a grain is 0.55 W/(m K) along a, 0.91 along b and 0.62 along c. Tunnelling isn't calculated again for the mean values without four-phonon scattering and with one isotope of each element, but is held at 0.23 W/(m K).", "By the fitted force constants, the lowest optical mode at Γ is 51 cm⁻¹, with 42% of its kinetic energy on Cu, 42% on Te (28% on Te2 and 14% on Te1) and 16% on La; and the lowest mode of the waves that double the cell, at q = (1/2, 0, 0), is 36 cm⁻¹, moving the atoms mostly along b, with 49% of its kinetic energy on Te (43% on Te2), 39% on Cu and 12% on La. Under 40 cm⁻¹ the fit can be off by tens of cm⁻¹, and can hide a weak instability. A mode can be low because its atoms are heavy, so these shares needn't show which atom is held most loosely.", "At 600 K its phonons are strongly damped. Heat then also shifts their frequencies, which is left out, and can change the value by a third or more.", "A separate calculation of its harmonic spectrum, by frozen waves, found no imaginary mode at its own wavevectors.", "The remaining notes are on the crystal's structure and ground state.", "Learned potentials relaxed some other structures of this formula and put them higher, and DFT didn't calculate them, so one may still be lower."]}, "run_times": {"this_property": ["Drawing of randomly displaced supercells: 2 s on 4 vCPUs (AMD EPYC).", "r²SCAN+rVV10 single point, 90 runs: from 8 s (48 atoms, 4 k-points) to 89 s (80 atoms, 6 k-points) on 16 vCPUs, summing to 43 min.", "r²SCAN DFPT permittivity and Born charges with their ground state (16 atoms, 60 k-points, 252-point k-mesh for the density and further k-points of its own for the field's response): 5.3 min on 16 vCPUs (AMD EPYC).", "phono3py and FourPhonon, phonon Boltzmann transport with three-phonon scattering and randomly sampled four-phonon processes, after a fit of force constants to given forces (16 atoms, 441 three-phonon q-points): 4.2 min on 16 vCPUs (Intel Xeon).", "Together these used 14 vCPU-hours."]}}